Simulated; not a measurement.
{"formula": "Au4SnSb3", "space_group": "Imm2", "property": "plasma frequency and Fermi velocity", "method": {"name": "r²SCAN", "program": "The DFT code and BoltzTraP2 26.3.1", "known_error": "In our tests on 28 metals, its plasma frequencies missed the measured ones by 13% in the median and were mostly too high, most of all in the magnets Fe and FeSn, at 1.7 and 2.6 times the measured."}, "notes": ["BoltzTraP2 interpolated the bands from 11197 irreducible k-points. The sums over the Fermi surface are at 300 K, without spin–orbit coupling. The plasma frequency is Drude's, unscreened. All electrons are taken to have one mean free path λ, which isn't calculated. Correlations that make electrons heavier are left out."], "caution": "The crystal's structure or ground state is in some doubt; see the notes after the results.", "values": {"plasma_frequency_eV": 5.44, "rms_fermi_velocity_1e5_m_per_s": 8.09, "resistivity_times_mean_free_path_1e-16_ohm_m2": 14.6, "lowest_plasma_frequency_eV": 5.24, "highest_plasma_frequency_eV": 5.66, "resistivity_times_mean_free_path_along_best_axis_1e-16_ohm_m2": 13.8, "resistivity_times_mean_free_path_along_worst_axis_1e-16_ohm_m2": 15.4}, "structure": {"cell": {"a": 4.416, "b": 11.179, "c": 7.651}, "sites": [["Au", "4d", 0, 0.1252, 0], ["Au", "4d", 0, 0.3758, 0.0058], ["Sn", "2a", 0, 0, 0.6691], ["Sb", "2b", 0, 0.5, 0.6676], ["Sb", "4d", 0, 0.2532, 0.3374]], "relaxed_in": "r²SCAN", "starting_structure": "a calculated one, made by putting other elements into a structure from the Materials Project or the Crystallography Open Database and relaxing it with the learned potential PET-OMat"}, "ground_state": {"method": "r²SCAN", "program": "dft", "energy_above_hull_meV_per_atom": 39, "magnetic_order": "none"}, "notes_on_the_results": {"notes": ["The plasma frequency is 5.66 eV along a, 5.39 along c and 5.24 along b, with a root mean square of 5.44. On their own k-mesh, these sums have 0.41 states per eV and atom at the Fermi level.", "The resistivity times λ is 13.8 × 10⁻¹⁶ Ω m² along a, 14.7 along b and 15.4 along c, with a harmonic mean of 14.6.", "The remaining notes are on the crystal's structure and ground state.", "Another structure of this formula, one from Alexandria in space group Pm-3m, lies 14 meV per atom below the crystal."]}, "run_times": {"this_property": ["r²SCAN single point with band energies (8 atoms, 288 k-points, bands at 78 k-points): 46 s on 4 vCPUs (Intel Xeon).", "r²SCAN single point with band energies, 20 runs (8 atoms, 288 k-points): from 9 s (bands at 188 k-points) to 89 s (bands at 1,244 k-points) on 16 vCPUs, summing to 17 min.", "BoltzTraP2, band interpolation and Boltzmann transport, 4 runs (8 atoms, 6 bands): from 12 s (78 irreducible k-points) to 24 s (1,272 irreducible k-points) on 4 vCPUs (Intel Xeon), summing to 65 s.", "BoltzTraP2, band interpolation and Boltzmann transport, 2 runs (8 atoms, 6 bands): 62 s (3,932 irreducible k-points) and 7.8 min (11,197 irreducible k-points) on 32 vCPUs (AMD EPYC).", "Together these used 9.3 vCPU-hours."]}}